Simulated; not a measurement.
{"formula": "RbNpNbO6", "space_group": "Imma", "property": "relaxed structure and formation energy", "method": {"name": "r²SCAN", "program": "dft", "known_error": "On compounds of Pa to Cm in our tests, with or without rVV10, it missed over 50 measured formation enthalpies by 0.07 to 0.08 eV per atom and 147 volumes by 2.2% on average."}, "notes": ["A learned potential took the relaxation's first steps, and DFT finished it. No distortion of lower symmetry was looked for, except any that an order of spins or orbitals brings, so the crystal may be unstable against one.", "The values with spin–orbit coupling rest on a further run, with no atom moved and the spins started along c. All the others leave it out. With Pa to Cm we haven't tested the coupling's effect on the formation energy against measurement, and it can differ much between functionals and between programs.", "The hull is built from a list of measured and predicted phases of these elements, in the same method. Most of those were relaxed by a learned potential and then loosely by DFT, which in a few left the potential's cell as it was.", "In our tests the cohesive energies of 22 transition metals missed by 0.4 eV per atom on average, and a compound carries its elements' errors in proportion.", "In our tests the cohesive energies of Th to Cm missed by up to 1 eV per atom.", "A label such as O1 counts that element's sites, in the structure's order.", "The formation energy is relative to bcc Rb, α-Np, bcc Nb and O₂ molecules.", "Our list of phases has no other structure of this formula, so none was compared.", "A partly filled 5f shell has several states in r²SCAN, and a calculation can end in one that is up to 0.1 eV per atom above the lowest, with another gap and another ranking of the magnetic orders.", "The moments on neptunium are the spins alone, without the orbital moment, which opposes the spin and is usually as large or larger. The real moments on neptunium, and their order, may be quite different, or they may vanish.", "Neptunium has no stable isotope, so this crystal is radioactive.", "Its gap is called direct or indirect in the zone of the magnetic cell, which is twice as large as the crystal's primitive cell and folds its bands. r²SCAN puts the filled 5f levels of neptunium too high and the empty ones too low, so the real gap may be much wider than r²SCAN's, as it was by 1.5 to 2 eV in our tests of three dioxides.", "With spin–orbit coupling a gap in r²SCAN is usually too narrow, so it needn't be nearer the real one than the gap without.", "r²SCAN can choose the wrong magnetic order, or give one to a crystal that really has none."], "caution": "Some of these results are doubtful; see the notes after them.", "values": {"formation_energy_eV_per_atom": -2.855, "energy_above_hull_meV_per_atom": 31, "cohesive_energy_eV_per_atom": 6.03, "band_gap_eV": 1.83, "gap_is_direct": true, "least_direct_gap_eV": 1.83, "density_g_per_cm3": 5.53, "volume_Å3_per_atom": 17.06, "magnetic_order": "antiferromagnetic", "kind_of_order_is_decided_in_this_method": true, "net_moment_μB_per_formula_unit": 0.0, "formation_energy_with_spin_orbit_eV_per_atom": -2.889, "band_gap_with_spin_orbit_eV": 1.57, "dimensions_of_bonding": 3, "is_polar": false, "nearest_neighbours_Å": {"Nb–O": 1.95, "Np–O": 2.04, "Rb–O": 3.23}, "neighbours": {"Rb": "12 O at 3.23 to 3.72 Å [6 more O at 3.98 to 4.02 Å]", "Np": "6 O (4 at 2.04 and 2 at 2.10 Å) [NpO₆ octahedron]", "Nb": "6 O (2 at 1.95 and 4 at 1.99 Å) [NbO₆ octahedron]", "O1": "2 Nb at 1.95 Å (144° apart) and 1 Rb at 3.23 Å", "O2": "2 Np at 2.10 Å (135° apart) and 3 Rb (1 at 3.36 and 2 at 3.72 Å)", "O3": "1 Nb at 1.99 Å, 1 Np at 2.04 Å and 2 Rb at 3.34 and 3.66 Å"}, "shortest_distances_of_other_pairs_Å": {"Nb–Nb": 3.71, "Np–Nb": 3.78, "Np–Np": 3.88}, "lowest_mixture_of_other_formulas": [{"formula": "Rb2Np2O7", "space_group": "Imma", "share_of_atoms": 0.489, "formation_energy_eV_per_atom": -2.879, "structure_is_by_analogy": true}, {"formula": "RbNb5O13", "space_group": "Pbcm", "share_of_atoms": 0.422, "formation_energy_eV_per_atom": -2.875, "structure_is_by_analogy": true}, {"formula": "NpO3", "space_group": "I4/mcm", "share_of_atoms": 0.089, "formation_energy_eV_per_atom": -2.971, "structure_is_by_analogy": true}], "energy_above_that_mixture_meV_per_atom": 31}, "structure": {"cell": {"a": 7.412, "b": 7.763, "c": 10.67}, "sites": [["Rb", "4e", 0, 0.25, 0.6099], ["Np", "4a", 0, 0, 0], ["Nb", "4c", 0.25, 0.25, 0.25], ["O", "4e", 0, 0.25, 0.3067], ["O", "4e", 0, 0.25, 0.925], ["O", "16j", 0.1956, 0.0662, 0.125]], "relaxed_in": "r²SCAN", "before_relaxation": {"source": "a calculated one from the Alexandria database", "space_group": "Imma", "cell": {"a": 7.517, "b": 7.833, "c": 10.813}, "sites": [["Rb", "4e", 0, 0.25, 0.6181], ["Np", "4a", 0, 0, 0], ["Nb", "4c", 0.25, 0.25, 0.25], ["O", "4e", 0, 0.25, 0.308], ["O", "4e", 0, 0.25, 0.9268], ["O", "16j", 0.1931, 0.0648, 0.1255]]}}, "notes_on_the_results": {"notes": ["Through its 6 O, Np shares corners with 2 Np (Np–O–Np 135°) and 4 Nb. Through its 6 O, Nb shares corners with 4 Np and 2 Nb (Nb–O–Nb 144°). That count leaves out Rb.", "Its band edges weren't searched for again with spin–orbit coupling, so its gap with that may be too wide."]}, "run_times": {"relaxation_and_ground_state": ["The learned potential PET-OMat, first guess at the structure, which DFT may not use (18 atoms): 10 s on 4 vCPUs (Intel Xeon).", "r²SCAN single point, 7 runs (18 atoms): from 11 s (3×3×3 k-mesh, light settings) to 79 s (4×4×4 k-mesh, spin-polarised, light settings) on 4 vCPUs (Intel Xeon), summing to 5.2 min.", "r²SCAN single point, 17 runs (spin-polarised): from 21 s to 99 s (both of those: 36 atoms, 24 k-points, light settings) on 16 vCPUs (Intel Xeon), summing to 14 min.", "r²SCAN relaxation (18 atoms, 3×3×3 k-mesh, spin-polarised, 7 steps): 33 s on 16 vCPUs (AMD EPYC).", "r²SCAN single point with band energies, 3 runs (36 atoms, spin-polarised): from 39 s (18 k-points, bands at 13 k-points) to 2.0 min (64 k-points, bands at 42 k-points) on 16 vCPUs (Intel Xeon), summing to 3.8 min.", "r²SCAN+SOC single point with band energies (36 atoms, 18 k-points, bands at 13 k-points): 10 min on 16 vCPUs (Intel Xeon).", "Together these used 8.1 vCPU-hours."]}}